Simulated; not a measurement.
{"formula": "C10H18N2O6Zn2", "space_group": "P2_1/c", "property": "phonon spectrum", "method": {"name": "harmonic phonons by finite displacements in r²SCAN+rVV10", "program": "The DFT code for the forces and phonopy 4.13 for the interpolation, with our own scripts for the force constants and sums", "known_error": "In our tests of r²SCAN on insulators without moments, the highest optical frequency at Γ, without any longitudinal shift, was typically 1.3% from the measured one (91 crystals) and the entropy at 298 K 1.2% (62), with nine in ten within about 6 and 4%, but one soft polar mode was 30% too low."}, "notes": ["The force constants are from frozen waves at 8 distinct wavevectors, on a superlattice that is at least 12 Å across.", "The LO–TO splitting is from Born charges and ε∞ found by perturbation theory with r²SCAN.", "The optical frequencies at Γ are without the shift of the longitudinal modes.", "The sums over the modes are given whether or not the crystal survives to each temperature, and leave out anharmonicity and thermal expansion.", "An instability between the calculated wavevectors could be missed, as could a weak one to a uniform strain.", "The Debye temperature is that of a Debye spectrum with the same mean frequency, and can lie far from the usual one, which rests on the sound waves.", "The dispersion's lines are in the reciprocal axes of the conventional cell, and run from Γ up to the wave that doubles the primitive cell. A point with * is interpolated, which is least sure for the lowest branches, and can make a real mode imaginary. At ζ = 0 the longitudinal modes have their shift for that direction. Only the lowest and the highest modes are listed, and … stands for the rest.", "Wavevectors q are in the reciprocal axes of the conventional cell.", "The remaining notes are on the crystal's structure and ground state.", "The gap in r²SCAN+rVV10 is typically 20 to 30% too narrow, by our tests."], "caution": "Some of these results are doubtful; see the notes after them.", "values": {"has_imaginary_modes": false, "highest_frequency_cm-1": 3322, "optical_frequencies_at_gamma_cm-1": [39, 52, 55, 71, 76, 84, 88, 94, 102, 104, 105, 111, 111, 116, 123, 124, 129, 133, 139, 142, 145, 156, 166, 170, 170, 178, 179, 184, 188, 207, 211, 221, 223, 224, 232, 240, 249, 257, 265, 279, 292, 293, 298, 324, 327, 339, 341, 345, 346, 349, 350, 370, 371, 371, 372, 435, 435, 449, 450, 465, 471, 476, 476, 499, 501, 514, 514, 525, 525, 537, 537, 541, 543, 587, 590, 620, 620, 628, 629, 630, 630, 699, 699, 706, 706, 793, 793, 821, 822, 860, 861, 877, 878, 885, 887, 892, 899, 909, 909, 917, 919, 921, 922, 956, 957, 1001, 1004, 1004, 1006, 1027, 1027, 1028, 1029, 1065, 1065, 1079, 1079, 1100, 1102, 1103, 1104, 1114, 1114, 1124, 1124, 1142, 1143, 1144, 1145, 1157, 1159, 1166, 1167, 1236, 1238, 1238, 1241, 1263, 1268, 1287, 1288, 1304, 1304, 1308, 1308, 1332, 1337, 1343, 1348, 1361, 1363, 1366, 1366, 1370, 1375, 1376, 1380, 1397, 1400, 1403, 1404, 1405, 1406, 1408, 1409, 1429, 1430, 1434, 1434, 1441, 1448, 1450, 1454, 1470, 1472, 1472, 1474, 1489, 1490, 1496, 1496, 1501, 1502, 1517, 1518, 1587, 1592, 1601, 1605, 2980, 2980, 2983, 2983, 2991, 2991, 2995, 2996, 3001, 3001, 3007, 3007, 3031, 3031, 3031, 3031, 3069, 3070, 3070, 3070, 3078, 3078, 3078, 3078, 3082, 3082, 3083, 3083, 3094, 3094, 3100, 3100, 3266, 3266, 3281, 3282], "highest_longitudinal_frequency_at_gamma_cm-1": 3320, "frequencies_at_zone_boundary_cm-1": {"q = (0, 1/2, 0)": [26, 26, 30, 30, 57, 57, 70, 70, 84, 84, 94, 94, 102, 102, 112, 112, 121, 121, 129, 129, 139, 139, 143, 143, 160, 160, 171, 171, 183, 183, 187, 187, 209, 209, 222, 222, 229, 229, 246, 246, 261, 261, 284, 284, 296, 296, 325, 325, 341, 341, 347, 347, 350, 350, 370, 370, 372, 372, 435, 435, 450, 450, 470, 470, 476, 476, 500, 500, 514, 514, 526, 526, 537, 537, 542, 542, 590, 590, 620, 620, 629, 629, 631, 631, 699, 699, 706, 706, 793, 793, 822, 822, 860, 860, 877, 877, 886, 886, 895, 895, 913, 913, 920, 920, 920, 920, 957, 957, 1003, 1003, 1004, 1004, 1027, 1027, 1029, 1029, 1065, 1065, 1079, 1079, 1101, 1101, 1104, 1104, 1114, 1114, 1124, 1124, 1142, 1142, 1145, 1145, 1158, 1158, 1166, 1166, 1238, 1238, 1239, 1239, 1265, 1265, 1288, 1288, 1304, 1304, 1308, 1308, 1333, 1333, 1346, 1346, 1362, 1362, 1367, 1367, 1372, 1372, 1380, 1380, 1398, 1398, 1404, 1404, 1407, 1407, 1408, 1408, 1429, 1429, 1434, 1434, 1446, 1446, 1452, 1452, 1471, 1471, 1473, 1473, 1490, 1490, 1496, 1496, 1502, 1502, 1518, 1518, 1593, 1593, 1603, 1603, 2980, 2980, 2983, 2983, 2991, 2991, 2996, 2996, 3001, 3001, 3007, 3007, 3031, 3031, 3031, 3031, 3069, 3069, 3070, 3070, 3078, 3078, 3078, 3078, 3082, 3082, 3083, 3083, 3094, 3094, 3100, 3100, 3267, 3267, 3281, 3281], "q = (1/2, 0, 0)": [39, 41, 48, 51, 69, 70, 76, 86, 86, 96, 100, 101, 104, 107, 112, 112, 121, 121, 125, 130, 132, 135, 141, 144, 154, 171, 183, 184, 187, 188, 195, 196, 207, 214, 215, 220, 222, 229, 236, 247, 264, 266, 285, 286, 298, 299, 322, 324, 335, 336, 343, 344, 346, 348, 367, 370, 371, 372, 440, 442, 448, 449, 468, 468, 473, 474, 504, 505, 511, 512, 530, 532, 534, 535, 537, 538, 585, 587, 618, 620, 629, 629, 632, 633, 700, 701, 706, 707, 793, 793, 818, 818, 858, 860, 878, 880, 889, 889, 893, 897, 900, 907, 915, 920, 921, 924, 953, 955, 1002, 1004, 1008, 1010, 1024, 1027, 1031, 1032, 1066, 1067, 1080, 1081, 1100, 1101, 1104, 1104, 1106, 1107, 1126, 1126, 1142, 1142, 1145, 1146, 1156, 1156, 1168, 1169, 1238, 1238, 1238, 1241, 1261, 1266, 1288, 1291, 1303, 1303, 1311, 1312, 1330, 1333, 1344, 1346, 1364, 1364, 1366, 1370, 1371, 1371, 1377, 1379, 1394, 1401, 1402, 1403, 1407, 1407, 1408, 1411, 1429, 1430, 1433, 1434, 1447, 1449, 1450, 1451, 1470, 1471, 1472, 1474, 1492, 1492, 1492, 1492, 1505, 1505, 1515, 1516, 1587, 1590, 1625, 1653, 2980, 2980, 2983, 2983, 2991, 2991, 2995, 2996, 3001, 3001, 3007, 3007, 3031, 3031, 3031, 3031, 3069, 3070, 3070, 3070, 3078, 3078, 3078, 3078, 3082, 3082, 3083, 3083, 3094, 3094, 3100, 3100, 3266, 3267, 3314, 3314], "q = (1/2, 1/2, 0)": [41, 41, 58, 58, 63, 63, 81, 81, 87, 87, 101, 101, 105, 105, 115, 115, 122, 122, 125, 125, 133, 133, 145, 145, 164, 164, 182, 182, 191, 191, 193, 193, 209, 209, 220, 220, 224, 224, 242, 242, 265, 265, 285, 285, 299, 299, 323, 323, 335, 335, 343, 343, 348, 348, 369, 369, 371, 371, 441, 441, 449, 449, 468, 468, 473, 473, 505, 505, 511, 511, 531, 531, 535, 535, 538, 538, 586, 586, 619, 619, 630, 630, 632, 632, 700, 700, 707, 707, 793, 793, 818, 818, 859, 859, 878, 878, 889, 889, 894, 894, 904, 904, 917, 917, 923, 923, 954, 954, 1003, 1003, 1009, 1009, 1025, 1025, 1032, 1032, 1066, 1066, 1080, 1080, 1101, 1101, 1104, 1104, 1106, 1106, 1126, 1126, 1142, 1142, 1145, 1145, 1156, 1156, 1168, 1168, 1238, 1238, 1239, 1239, 1264, 1264, 1289, 1289, 1303, 1303, 1311, 1311, 1332, 1332, 1345, 1345, 1364, 1364, 1368, 1368, 1372, 1372, 1378, 1378, 1396, 1396, 1403, 1403, 1407, 1407, 1410, 1410, 1429, 1429, 1434, 1434, 1447, 1447, 1451, 1451, 1470, 1470, 1473, 1473, 1492, 1492, 1492, 1492, 1505, 1505, 1515, 1515, 1589, 1589, 1638, 1638, 2980, 2980, 2983, 2983, 2991, 2991, 2995, 2995, 3001, 3001, 3007, 3007, 3031, 3031, 3031, 3031, 3069, 3069, 3070, 3070, 3078, 3078, 3078, 3078, 3082, 3082, 3083, 3083, 3094, 3094, 3100, 3100, 3266, 3266, 3313, 3313], "q = (0, 0, 1/2)": [49, 49, 55, 55, 77, 77, 82, 82, 92, 92, 101, 101, 106, 106, 118, 118, 122, 122, 129, 129, 132, 132, 153, 153, 157, 157, 167, 167, 184, 184, 198, 198, 206, 206, 211, 211, 224, 224, 247, 247, 262, 262, 282, 282, 299, 299, 327, 327, 332, 332, 345, 345, 352, 352, 370, 370, 375, 375, 436, 436, 437, 437, 470, 470, 470, 470, 498, 498, 512, 512, 525, 525, 541, 541, 573, 573, 578, 578, 622, 622, 628, 628, 632, 632, 702, 702, 704, 704, 789, 789, 820, 820, 857, 857, 882, 882, 884, 884, 899, 899, 903, 903, 918, 918, 919, 919, 958, 958, 1003, 1003, 1008, 1008, 1029, 1029, 1031, 1031, 1068, 1068, 1077, 1077, 1102, 1102, 1109, 1109, 1125, 1125, 1125, 1125, 1128, 1128, 1147, 1147, 1158, 1158, 1162, 1162, 1236, 1236, 1238, 1238, 1267, 1267, 1289, 1289, 1307, 1307, 1313, 1313, 1333, 1333, 1339, 1339, 1362, 1362, 1366, 1366, 1367, 1367, 1379, 1379, 1398, 1398, 1403, 1403, 1406, 1406, 1408, 1408, 1430, 1430, 1434, 1434, 1446, 1446, 1452, 1452, 1471, 1471, 1474, 1474, 1490, 1490, 1496, 1496, 1503, 1503, 1515, 1515, 1596, 1596, 1600, 1600, 2980, 2980, 2983, 2983, 2992, 2992, 2994, 2994, 3001, 3001, 3007, 3007, 3031, 3031, 3031, 3031, 3069, 3069, 3071, 3071, 3076, 3076, 3078, 3078, 3083, 3083, 3083, 3083, 3094, 3094, 3100, 3100, 3273, 3273, 3274, 3274], "q = (0, 1/2, 1/2)": [50, 50, 60, 60, 68, 68, 82, 82, 99, 99, 105, 105, 107, 107, 112, 112, 121, 121, 131, 131, 132, 132, 154, 154, 154, 154, 171, 171, 181, 181, 199, 199, 205, 205, 213, 213, 224, 224, 246, 246, 262, 262, 283, 283, 298, 298, 328, 328, 332, 332, 347, 347, 349, 349, 370, 370, 375, 375, 436, 436, 437, 437, 470, 470, 470, 470, 498, 498, 512, 512, 525, 525, 541, 541, 574, 574, 578, 578, 622, 622, 628, 628, 632, 632, 702, 702, 704, 704, 789, 789, 820, 820, 857, 857, 882, 882, 884, 884, 899, 899, 903, 903, 918, 918, 919, 919, 958, 958, 1003, 1003, 1008, 1008, 1029, 1029, 1031, 1031, 1068, 1068, 1077, 1077, 1102, 1102, 1109, 1109, 1124, 1124, 1126, 1126, 1127, 1127, 1147, 1147, 1158, 1158, 1162, 1162, 1236, 1236, 1238, 1238, 1267, 1267, 1290, 1290, 1307, 1307, 1313, 1313, 1333, 1333, 1339, 1339, 1362, 1362, 1365, 1365, 1368, 1368, 1378, 1378, 1398, 1398, 1403, 1403, 1406, 1406, 1408, 1408, 1430, 1430, 1433, 1433, 1448, 1448, 1450, 1450, 1471, 1471, 1474, 1474, 1490, 1490, 1496, 1496, 1503, 1503, 1515, 1515, 1598, 1598, 1598, 1598, 2980, 2980, 2983, 2983, 2992, 2992, 2994, 2994, 3001, 3001, 3007, 3007, 3031, 3031, 3031, 3031, 3069, 3069, 3071, 3071, 3076, 3076, 3078, 3078, 3083, 3083, 3083, 3083, 3094, 3094, 3100, 3100, 3273, 3273, 3274, 3274], "q = (1/2, 0, 1/2)": [53, 53, 61, 61, 84, 84, 94, 94, 99, 99, 104, 104, 107, 107, 113, 113, 122, 122, 124, 124, 127, 127, 157, 157, 170, 170, 174, 174, 183, 183, 201, 201, 204, 204, 212, 212, 223, 223, 242, 242, 264, 264, 286, 286, 296, 296, 323, 323, 337, 337, 346, 346, 347, 347, 371, 371, 375, 375, 435, 435, 436, 436, 466, 466, 476, 476, 504, 504, 511, 511, 531, 531, 535, 535, 572, 572, 574, 574, 616, 616, 629, 629, 632, 632, 702, 702, 704, 704, 788, 788, 820, 820, 855, 855, 884, 884, 885, 885, 895, 895, 903, 903, 919, 919, 920, 920, 956, 956, 1004, 1004, 1008, 1008, 1028, 1028, 1032, 1032, 1071, 1071, 1077, 1077, 1101, 1101, 1106, 1106, 1127, 1127, 1127, 1127, 1129, 1129, 1146, 1146, 1155, 1155, 1164, 1164, 1236, 1236, 1243, 1243, 1264, 1264, 1291, 1291, 1305, 1305, 1306, 1306, 1333, 1333, 1340, 1340, 1363, 1363, 1367, 1367, 1371, 1371, 1380, 1380, 1397, 1397, 1404, 1404, 1408, 1408, 1410, 1410, 1429, 1429, 1430, 1430, 1444, 1444, 1453, 1453, 1470, 1470, 1474, 1474, 1493, 1493, 1494, 1494, 1501, 1501, 1516, 1516, 1603, 1603, 1612, 1612, 2980, 2980, 2983, 2983, 2992, 2992, 2994, 2994, 3001, 3001, 3007, 3007, 3031, 3031, 3031, 3031, 3069, 3069, 3071, 3071, 3076, 3076, 3077, 3077, 3083, 3083, 3083, 3083, 3094, 3094, 3100, 3100, 3280, 3280, 3282, 3282], "q = (1/2, 1/2, 1/2)": [55, 55, 59, 59, 87, 87, 94, 94, 98, 98, 101, 101, 107, 107, 114, 114, 121, 121, 126, 126, 126, 126, 158, 158, 170, 170, 172, 172, 182, 182, 202, 202, 205, 205, 212, 212, 223, 223, 241, 241, 264, 264, 287, 287, 296, 296, 323, 323, 337, 337, 346, 346, 347, 347, 372, 372, 374, 374, 435, 435, 436, 436, 466, 466, 476, 476, 504, 504, 511, 511, 530, 530, 535, 535, 571, 571, 575, 575, 616, 616, 629, 629, 632, 632, 703, 703, 703, 703, 788, 788, 820, 820, 855, 855, 884, 884, 885, 885, 895, 895, 902, 902, 919, 919, 920, 920, 956, 956, 1004, 1004, 1008, 1008, 1028, 1028, 1032, 1032, 1071, 1071, 1077, 1077, 1101, 1101, 1106, 1106, 1127, 1127, 1127, 1127, 1129, 1129, 1146, 1146, 1155, 1155, 1164, 1164, 1236, 1236, 1243, 1243, 1264, 1264, 1291, 1291, 1305, 1305, 1306, 1306, 1333, 1333, 1340, 1340, 1363, 1363, 1369, 1369, 1370, 1370, 1380, 1380, 1397, 1397, 1403, 1403, 1408, 1408, 1411, 1411, 1430, 1430, 1430, 1430, 1444, 1444, 1453, 1453, 1471, 1471, 1474, 1474, 1493, 1493, 1494, 1494, 1501, 1501, 1516, 1516, 1605, 1605, 1611, 1611, 2980, 2980, 2983, 2983, 2992, 2992, 2994, 2994, 3001, 3001, 3007, 3007, 3031, 3031, 3031, 3031, 3069, 3069, 3071, 3071, 3076, 3076, 3078, 3078, 3082, 3082, 3083, 3083, 3094, 3094, 3100, 3100, 3280, 3280, 3281, 3281]}, "dispersion_cm-1": {"(ζ, 0, 0)": {"ζ = 0": [0, 0, 0, 39, 52, 55, 71, 76, 84, 88, 94, 102, 105, 105, 111, 111, 116, "…", 3100, 3100, 3266, 3266, 3282, 3322], "ζ = 1/4*": [22, 30, 41, 59, 62, 63, 77, 78, 86, 91, 96, 98, 102, 106, 108, "…", 3100, 3100, 3266, 3267, 3296, 3321], "ζ = 1/2": [39, 41, 48, 51, 69, 70, 76, 86, 86, 96, 100, 101, 104, 107, 112, "…", 3100, 3100, 3266, 3267, 3314, 3314]}, "(0, ζ, 0)": {"ζ = 0": [0, 0, 0, 39, 52, 55, 71, 76, 84, 88, 94, 102, 104, 106, 111, 111, 116, "…", 3100, 3100, 3266, 3267, 3281, 3282], "ζ = 1/4*": [14, 16, 29, 37, 44, 62, 72, 75, 82, 87, 94, 97, 103, 105, 111, "…", 3100, 3100, 3266, 3267, 3281, 3282], "ζ = 1/2": [26, 26, 30, 30, 57, 57, 70, 70, 84, 84, 94, 94, 102, 102, 112, 112, 121, 121, 129, 129, 139, 139, 143, 143, 160, 160, 171, 171, 183, 183, "…", 3083, 3083, 3094, 3094, 3100, 3100, 3267, 3267, 3281, 3281]}, "(0, 0, ζ)": {"ζ = 0": [0, 0, 0, 39, 52, 55, 71, 81, 84, 88, 94, 102, 105, 108, 111, 112, 122, "…", 3100, 3100, 3266, 3266, 3282, 3283], "ζ = 1/4*": [29, 29, 54, 56, 58, 64, 82, 87, 87, 93, 95, 97, 104, 110, 113, "…", 3100, 3100, 3267, 3270, 3279, 3281], "ζ = 1/2": [49, 49, 55, 55, 77, 77, 82, 82, 92, 92, 101, 101, 106, 106, 118, 118, 122, 122, 129, 129, 132, 132, 153, 153, 157, 157, 167, 167, 184, 184, "…", 3083, 3083, 3094, 3094, 3100, 3100, 3273, 3273, 3274, 3274]}}, "density_of_states": {"bin_width_cm-1": 200, "percent_of_modes": [14, 11, 9, 5, 8, 12, 11, 12, 1, 0, 0, 0, 0, 0, 4, 11, 2]}, "mean_frequency_cm-1": 1164, "mean_frequency_by_element_cm-1": {"N": 796, "H": 1707, "Zn": 184, "C": 874, "O": 470}, "debye_temperature_of_the_mean_frequency_K": 2234, "widest_gap_cm-1": 1327, "branch_groups": [{"branches": 40, "range_cm-1": [0, 251], "kinetic_energy_percent": {"O": 38, "C": 27, "Zn": 24}}, {"branches": 2, "range_cm-1": [257, 266], "kinetic_energy_percent": {"C": 52, "H": 27, "O": 10}}, {"branches": 4, "range_cm-1": [279, 300], "kinetic_energy_percent": {"C": 38, "O": 27, "H": 18, "Zn": 12}}, {"branches": 12, "range_cm-1": [322, 377], "kinetic_energy_percent": {"C": 34, "O": 30, "H": 24}}, {"branches": 4, "range_cm-1": [433, 450], "kinetic_energy_percent": {"O": 75, "Zn": 18}}, {"branches": 4, "range_cm-1": [465, 477], "kinetic_energy_percent": {"C": 35, "H": 29, "N": 27}}, {"branches": 2, "range_cm-1": [498, 505], "kinetic_energy_percent": {"C": 40, "H": 34, "N": 18}}, {"branches": 2, "range_cm-1": [511, 514], "kinetic_energy_percent": {"C": 56, "H": 32, "N": 10}}, {"branches": 8, "range_cm-1": [525, 590], "kinetic_energy_percent": {"O": 49, "H": 25, "C": 18}}, {"branches": 6, "range_cm-1": [616, 633], "kinetic_energy_percent": {"C": 52, "O": 24, "H": 22}}, {"branches": 4, "range_cm-1": [699, 707], "kinetic_energy_percent": {"C": 53, "O": 26, "H": 19}}, {"branches": 2, "range_cm-1": [788, 793], "kinetic_energy_percent": {"C": 55, "H": 27, "N": 17}}, {"branches": 2, "range_cm-1": [818, 823], "kinetic_energy_percent": {"H": 40, "C": 36, "N": 23}}, {"branches": 2, "range_cm-1": [855, 861], "kinetic_energy_percent": {"H": 61, "C": 28, "N": 11}}, {"branches": 12, "range_cm-1": [877, 924], "kinetic_energy_percent": {"H": 48, "C": 27, "O": 18}}, {"branches": 2, "range_cm-1": [953, 958], "kinetic_energy_percent": {"C": 41, "H": 30, "N": 26}}, {"branches": 4, "range_cm-1": [1001, 1010], "kinetic_energy_percent": {"C": 42, "H": 38, "O": 11}}, {"branches": 4, "range_cm-1": [1024, 1033], "kinetic_energy_percent": {"C": 49, "H": 41}}, {"branches": 2, "range_cm-1": [1065, 1071], "kinetic_energy_percent": {"H": 47, "C": 46}}, {"branches": 2, "range_cm-1": [1077, 1081], "kinetic_energy_percent": {"C": 46, "H": 40, "N": 14}}, {"branches": 12, "range_cm-1": [1100, 1147], "kinetic_energy_percent": {"H": 49, "C": 35, "N": 13}}, {"branches": 4, "range_cm-1": [1155, 1169], "kinetic_energy_percent": {"C": 43, "H": 38, "N": 19}}, {"branches": 4, "range_cm-1": [1235, 1244], "kinetic_energy_percent": {"H": 90}}, {"branches": 2, "range_cm-1": [1261, 1268], "kinetic_energy_percent": {"H": 69, "C": 19, "N": 10}}, {"branches": 2, "range_cm-1": [1287, 1291], "kinetic_energy_percent": {"H": 82, "C": 14}}, {"branches": 4, "range_cm-1": [1303, 1313], "kinetic_energy_percent": {"H": 77, "C": 16}}, {"branches": 4, "range_cm-1": [1330, 1348], "kinetic_energy_percent": {"H": 71, "C": 19}}, {"branches": 8, "range_cm-1": [1361, 1381], "kinetic_energy_percent": {"H": 68, "C": 23}}, {"branches": 8, "range_cm-1": [1394, 1412], "kinetic_energy_percent": {"H": 59, "C": 32}}, {"branches": 4, "range_cm-1": [1428, 1435], "kinetic_energy_percent": {"H": 82, "C": 16}}, {"branches": 4, "range_cm-1": [1441, 1455], "kinetic_energy_percent": {"H": 61, "C": 30}}, {"branches": 4, "range_cm-1": [1470, 1475], "kinetic_energy_percent": {"H": 91}}, {"branches": 6, "range_cm-1": [1489, 1505], "kinetic_energy_percent": {"H": 92}}, {"branches": 2, "range_cm-1": [1515, 1518], "kinetic_energy_percent": {"H": 92}}, {"branches": 4, "range_cm-1": [1587, 1653], "kinetic_energy_percent": {"C": 68, "O": 28}}, {"branches": 4, "range_cm-1": [2980, 2983], "kinetic_energy_percent": {"H": 94}}, {"branches": 8, "range_cm-1": [2991, 3007], "kinetic_energy_percent": {"H": 94}}, {"branches": 4, "range_cm-1": [3031, 3031], "kinetic_energy_percent": {"H": 94}}, {"branches": 12, "range_cm-1": [3069, 3083], "kinetic_energy_percent": {"H": 91}}, {"branches": 4, "range_cm-1": [3093, 3100], "kinetic_energy_percent": {"H": 91}}, {"branches": 4, "range_cm-1": [3265, 3322], "kinetic_energy_percent": {"H": 94}}], "zero_point_energy_meV_per_atom": 216.5, "vibrational_free_energy_meV_per_atom": {"50 K": 216, "100 K": 216, "200 K": 211, "298 K": 203, "600 K": 161, "1000 K": 69}, "vibrational_entropy_J_per_K_mol_atoms": {"50 K": 0.9, "100 K": 2.6, "200 K": 6.1, "298 K": 9.2, "600 K": 17.5, "1000 K": 26.3}, "isochoric_heat_capacity_J_per_K_mol_atoms": {"50 K": 1.6, "100 K": 3.6, "200 K": 6.5, "298 K": 9.0, "600 K": 15.1, "1000 K": 19.2}, "isochoric_specific_heat_at_298_K_J_per_g_K": 0.873, "mean_on_site_force_constant_N_per_m": {"N": 656, "H": 229, "Zn": 201, "C": 829, "O": 403}, "rms_displacement_along_one_axis_at_298_K_Å": {"N": 0.11, "H": 0.18, "Zn": 0.114, "C": 0.123, "O": 0.141}, "rms_displacement_along_one_axis_at_0_K_Å": {"N": 0.055, "H": 0.13, "Zn": 0.047, "C": 0.062, "O": 0.07}, "rms_displacement_by_axis_at_298_K_Å": {"N": {"a": 0.115, "b": 0.103, "c": 0.113}, "H": {"a": 0.178, "b": 0.176, "c": 0.187}, "Zn": {"a": 0.113, "b": 0.114, "c": 0.118}, "C": {"a": 0.121, "b": 0.118, "c": 0.132}, "O": {"a": 0.115, "b": 0.137, "c": 0.166}}}, "structure": {"cell": {"a": 7.598, "b": 12.971, "c": 6.431, "beta": 108.49}, "sites": [["N", "4e", 0.1577, 0.0624, 0.1281], ["H", "4e", 0.0403, 0.042, 0.3776], ["H", "4e", 0.1079, 0.5749, 0.7776], ["H", "4e", 0.1891, 0.7484, 0.7326], ["H", "4e", 0.2195, 0.5652, 0.4612], ["H", "4e", 0.2322, 0.0569, 0.8393], ["H", "4e", 0.3403, 0.0923, 0.4408], ["H", "4e", 0.4006, 0.5153, 0.8065], ["H", "4e", 0.3742, 0.6139, 0.1739], ["H", "4e", 0.4887, 0.1114, 0.0507], ["Zn", "4e", 0.0645, 0.2136, 0.1007], ["C", "4e", 0.0431, 0.001, 0.2307], ["C", "4e", 0.1534, 0.0108, 0.9212], ["C", "4e", 0.3502, 0.0644, 0.2845], ["C", "4e", 0.4619, 0.2469, 0.2198], ["C", "4e", 0.4866, 0.1308, 0.2156], ["O", "4e", 0.0579, 0.7299, 0.1819], ["O", "4e", 0.3043, 0.2157, 0.7139], ["O", "4e", 0.4033, 0.6969, 0.7728]], "relaxed_in": "r²SCAN+rVV10", "starting_structure": "a measured one from the Crystallography Open Database"}, "ground_state": {"method": "r²SCAN+rVV10", "program": "dft", "energy_above_hull_meV_per_atom": 108, "magnetic_order": "none"}, "notes_on_the_results": {"notes": ["The zone's boundary is listed only where a wave doubles the cell. The softest mode there has 36% of its kinetic energy on Zn, 28% on O and 27% on C, and moves the atoms mostly along c.", "The displacements are rough, since they rest on long waves that slide layers, chains or molecules past one another."]}, "run_times": {"this_property": ["r²SCAN+rVV10 single point, 514 runs: from 8 s (76 atoms, 24 k-points) to 2.0 min (152 atoms, 12 k-points) on 16 vCPUs, summing to 5.0 h.", "r²SCAN DFPT permittivity and Born charges with their ground state (76 atoms, 20 k-points, further k-points of its own for the field's response): 57 s on 16 vCPUs (Intel Xeon).", "phonopy, phonon spectrum and thermal properties from given force constants (76 atoms): 78 s on 4 vCPUs (Intel Xeon).", "phonopy, phonon density of states from given force constants (76 atoms): 7 s on 4 vCPUs (Intel Xeon).", "phonopy, phonon dispersion from given force constants (76 atoms): 8 s on 4 vCPUs (Intel Xeon).", "Together these used 81 vCPU-hours."]}}